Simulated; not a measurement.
{"formula": "Bi2Te3", "space_group": "R-3m", "property": "a dopant's or impurity's charge states, levels and formation energy", "of": {"defect": "interstitial F"}, "series": ["Guests between the atoms in Bi2Te3 (R-3m)", "F between the atoms in different crystals"], "results": {"r²SCAN+rVV10": {"method": {"name": "r²SCAN+rVV10 supercell at one k-point, searched from several starting structures in PBEsol, corrected for its size, and set against HSE06's band edges, with the energies of the states that are stable or nearly so from a larger supercell of 95 atoms at four k-points", "program": "VASP 6.6.1 for the supercells and the alignment of the band edges, and our DFT code for the host's permittivities, gap in HSE06 and competing phases, with our own scripts for the search, the relaxations and the size correction", "known_error": "As it's run here, against 10 measured levels of interstitials (all in Si or Ge), this method was 0.08 eV off on average, or 7% of the gap (18% at worst), where guessing mid-gap is 27% off. Any that it didn't find in the gap (2) count as at its edge. That passed our mark. For impurities of all sorts it missed our pass mark in Ge, since it lacked over a fifth of the levels and it often mistook the change from one guest to another: 29 levels were 24% of the gap off on average, and mostly too high. The tests of the method as it's run here weren't blind: the calculation, and our rules for which values count, were refined after results on those cases had been seen, though nothing was fitted to them. Formation energies were checked only for 8 interstitial 3d metals in Si, and were 0.43 eV (16%) from measured ones on average, and mostly too low.", "formation_energies": "They are VASP's, all raised by 0.07 eV, which is our DFT code's difference from it on single points at a charge of −1, each with its own elements. That is because VASP's PAW files here are lighter."}, "values": {"host_band_gap_in_HSE06_eV": 0.84, "stable_charges": [1, -1], "transition_levels": [{"charges": "+1/-1", "above_valence_band_eV": 0.21, "below_conduction_band_eV": 0.64}], "formation_energy_with_fermi_level_at_valence_band_top_eV": {"+1": 1.08, "-1": 1.49}, "formation_energy_with_fermi_level_in_mid_gap_eV": 1.07, "growth_for_these_energies": {"favours_the_defect": "most", "chemical_potentials_from_elements_at_0_K_eV": {"F": -3.34}, "in_equilibrium_with": ["elemental Te", "solid BiF₃ from the Materials Project"]}}, "bader_charges": {"method": "Bader's partition of r²SCAN+rVV10's density in our DFT code, on VASP's structures and spins, in units of e. They are usually much smaller than formal charges.", "by_the_cell's_charge": {"+1": {"guest": -0.78, "nearest_neighbours": [{"element": "Bi", "count": 1, "mean_charge": 1.02, "in_the_perfect_crystal": 0.74}, {"element": "Te", "count": 1, "mean_charge": 0.14, "in_the_perfect_crystal": -0.42}]}, "−1": {"guest": -0.83, "nearest_neighbours": [{"element": "Bi", "count": 3, "mean_charge": 0.89, "in_the_perfect_crystal": 0.74}, {"element": "Te", "count": 3, "mean_charge": -0.37, "in_the_perfect_crystal": -0.42}]}}}, "second_code": {"method": "Our DFT code repeated the stable states in r²SCAN+rVV10 as single points on VASP's structures and spins, with its own PAW files and its own energies of the elements. It then searched each for a lower electronic state, with the spin free and the atoms held. The structures, the band edges, any change in a larger supercell and any hydrogen-like estimate are taken from the first calculation, so those aren't checked.", "levels_above_valence_band": {"(+1/−1)": {"VASP_eV": 0.21, "dft_eV": 0.22, "difference_as_percent_of_the_gap": 2.0}}, "formation_energy_from_the_elements_in_mid_gap": {"VASP_eV": -2.35, "dft_eV": -2.27, "difference_as_percent": 3.1}, "search_by_charge": {"+1": "It found no state more than 0.05 eV lower.", "−1": "It found no state more than 0.05 eV lower."}}}, "HSE06": {"method": {"name": "HSE06 supercell at one k-point, with the atoms relaxed from where r²SCAN+rVV10 left them after a search in PBEsol, and corrected for its size, with r²SCAN+rVV10's changes of energy in a larger supercell of 95 atoms at four k-points", "program": "Our DFT code, after the semilocal runs in VASP 6.6.1, with our own scripts for the search, the relaxations and the size correction", "known_error": "As it's run here, against 9 measured levels of interstitials (all in Si or Ge), this method was 0.13 eV off on average, or 12% of the gap (28% at worst), where guessing mid-gap is 26% off. Any that it didn't find in the gap (2) count as at its edge. That missed our pass mark, since it lacked over a fifth of the levels. It gave no value for 1 more. For impurities of all sorts it missed our pass mark in Ge, since it lacked over a fifth of the levels and it often mistook the change from one guest to another: 30 levels were 24% of the gap off on average, and mostly too high. The tests of the method as it's run here weren't blind: the calculation, and our rules for which values count, were refined after results on those cases had been seen, though nothing was fitted to them."}, "values": {"host_band_gap_eV": 0.86, "stable_charges": [1, -1], "transition_levels": [{"charges": "+1/-1", "above_valence_band_eV": 0.32, "below_conduction_band_eV": 0.55}]}}, "DD-RSH-CAM": {"method": {"name": "DD-RSH-CAM supercell at one k-point, with the atoms relaxed from where r²SCAN+rVV10 left them after a search in PBEsol, and corrected for its size, with r²SCAN+rVV10's changes of energy in a larger supercell of 95 atoms at four k-points", "program": "Our DFT code, after the semilocal runs in VASP 6.6.1, with our own scripts for the search, the relaxations and the size correction", "known_error": "As it's run here, against 9 measured levels of interstitials (all in Si or Ge), this method was 0.23 eV off on average, or 20% of the gap (54% at worst), and mostly too high, where guessing mid-gap is 26% off. Any that it didn't find in the gap (2) count as at its edge. That missed our pass mark, since it lacked over a fifth of the levels. It gave no value for 1 more. For impurities of all sorts it missed our pass mark in Ge, since it lacked over a fifth of the levels and it often mistook the change from one guest to another: 30 levels were 23% of the gap off on average, and mostly too high. The tests of the method as it's run here weren't blind: the calculation, and our rules for which values count, were refined after results on those cases had been seen, though nothing was fitted to them."}, "values": {"host_band_gap_eV": 0.7, "stable_charges": [1, -1], "transition_levels": [{"charges": "+1/-1", "above_valence_band_eV": 0.18, "below_conduction_band_eV": 0.52}]}}}, "agreement": "The functionals r²SCAN+rVV10, HSE06 and DD-RSH-CAM agree that this defect can turn positive (a donor level) or negative (an acceptor level), and that it is stable at a charge of +1 and −1. A level counts here however deep it is, and needn't dope the crystal. The one level that can be compared is (+1/−1): r²SCAN+rVV10, HSE06 and DD-RSH-CAM put it 25%, 37% and 26% of the way up their gaps, and differ by 12% of the gap. These results aren't independent: the hybrids start from r²SCAN+rVV10's structures and spins, or from each other's, and try no other charge, and r²SCAN+rVV10 takes HSE06's band edges.", "formation_energy_from_the_elements_in_mid_gap": {"about": "The guest comes from its element at 0 K, and any atom that it replaces returns to its own, so no compound limits their chemical potentials. The Fermi level is in the middle of HSE06's gap, and each method has its own lowest charge there. The elements have r²SCAN's structures and magnetic orders in each method, but for weak moments and moves worth under 0.05 eV, and any change that r²SCAN found in a larger supercell is added in each. Unless it's noted otherwise, the r²SCAN and rev-vdW-DF2 values are VASP's, shifted by our DFT code's difference from it on single points in r²SCAN. The HSE06 value comes from the same code and supercells as its levels, with no dispersion forces. The rev-vdW-DF2 value comes from single points in VASP on r²SCAN's structures and spins, at each charge within 0.5 eV of the lowest in r²SCAN. HSE06's and rev-vdW-DF2's formation energies haven't been checked against measurements.", "r²SCAN+rVV10": {"program": "VASP, shifted towards our DFT code", "charge": -1, "energy_eV": -2.27}, "HSE06": {"program": "our DFT code", "charge": -1, "energy_eV": -1.89, "by_charge_with_fermi_level_at_valence_band_top_eV": {"+1": -2.1, "−1": -1.46}}, "rev-vdW-DF2": {"program": "VASP, shifted towards our DFT code", "charge": -1, "energy_eV": -2.18}, "agreement": {"on_the_sign": "they agree", "spread_eV": 0.38, "spread_as_percent_of_the_mean_size": 18}}, "explaining_quantities": {"about": "These are for the first supercell, and the charges that came out stable, except those whose energy is only an estimate. Each functional relaxes from the last one's structure, and stops once it's predicted to gain under 8 meV more (16 in r²SCAN, after its first step), so distances may be a few hundredths of an Å off its own minimum, or still the last one's. One k-point can split bonds that should be equal, by as much as 6% for a soft centre in a narrow gap, and so a splitting of that size doesn't show a real distortion. A guest's move off its site may be false too. Orbitals are Kohn–Sham ones at the supercell's one k-point, which misses the band edges, and count from that functional's own valence-band top with no correction for the cell's charge, so they aren't transition levels. The nearest atoms needn't all be bonded.", "host_band_edges_on_r²SCAN+rVV10's_structure_with_the_mean_potentials_aligned": {"r²SCAN+rVV10": {"valence_band_top_eV": 0.0, "conduction_band_bottom_eV": 0.66}, "HSE06": {"valence_band_top_eV": -0.18, "conduction_band_bottom_eV": 0.66}}, "host_static_permittivity_in_r²SCAN_principal_values": [23.5, 102.9, 102.9], "r²SCAN+rVV10": {"moments_and_shares": "within VASP's atomic spheres", "by_charge": {"+1": {"nearest_atoms_Å": {"Bi": [2.25, 2.94, 3.36], "Te": [2.31]}, "largest_move_of_a_host_atom_Å": 0.95, "the_cell's_moment_μB": 0, "highest_filled_orbital": {"eV": -0.35, "percent_on_the_guest": 0}, "lowest_empty_orbital": {"eV": 0.94, "percent_on_the_guest": 3}}, "-1": {"no_atom_moved_in_this_functional": true, "nearest_atoms_Å": {"Bi": [2.47, 2.48, 2.53], "Te": [2.95, 2.95, 2.95, 3.01]}, "largest_move_of_a_host_atom_Å": 0.24, "the_cell's_moment_μB": 0, "highest_filled_orbital": {"eV": -0.28, "percent_on_the_guest": 0}, "lowest_empty_orbital": {"eV": 1.17, "percent_on_the_guest": 0}}}}, "HSE06": {"moments_and_shares": "Hirshfeld's and Voronoi's, in our DFT code", "by_charge": {"+1": {"nearest_atoms_Å": {"Bi": [2.25, 2.95, 3.37], "Te": [2.3]}, "largest_move_of_a_host_atom_Å": 0.97, "the_cell's_moment_μB": 0, "highest_filled_orbital": {"eV": -0.34, "percent_on_the_guest": 0}, "lowest_empty_orbital": {"eV": 1.32, "percent_on_the_guest": 4}}, "-1": {"no_atom_moved_in_this_functional": true, "nearest_atoms_Å": {"Bi": [2.47, 2.48, 2.53], "Te": [2.94, 2.94, 2.94, 3.01]}, "largest_move_of_a_host_atom_Å": 0.24, "the_cell's_moment_μB": 0, "highest_filled_orbital": {"eV": -0.26, "percent_on_the_guest": 0}, "lowest_empty_orbital": {"eV": 1.45, "percent_on_the_guest": 0}}}}, "DD-RSH-CAM": {"moments_and_shares": "Hirshfeld's and Voronoi's, in our DFT code", "by_charge": {"+1": {"nearest_atoms_Å": {"Bi": [2.24, 2.95, 3.36], "Te": [2.31]}, "largest_move_of_a_host_atom_Å": 0.95, "the_cell's_moment_μB": 0, "highest_filled_orbital": {"eV": -0.38, "percent_on_the_guest": 0}, "lowest_empty_orbital": {"eV": 1.09, "percent_on_the_guest": 4}}, "-1": {"no_atom_moved_in_this_functional": true, "nearest_atoms_Å": {"Bi": [2.47, 2.48, 2.53], "Te": [2.95, 2.95, 2.95, 3.01]}, "largest_move_of_a_host_atom_Å": 0.24, "the_cell's_moment_μB": 0, "highest_filled_orbital": {"eV": -0.29, "percent_on_the_guest": 0}, "lowest_empty_orbital": {"eV": 1.28, "percent_on_the_guest": 0}}}}}, "structure": {"host": {"relaxed_in": "r²SCAN+rVV10", "relaxed_by": "our DFT code", "cell": {"a": 4.395, "c": 31.38}, "sites": [["Bi", "6c", 0, 0, 0.3984], ["Te", "3a", 0, 0, 0], ["Te", "6c", 0, 0, 0.2137]], "starting_structure": "a measured one from the Crystallography Open Database"}, "defect_in_r²SCAN+rVV10": {"supercell_vectors_Å": [[-10.987, 3.806, 0.0], [-2.197, 6.344, -10.46], [-2.197, -8.881, -10.46]], "the_16_nearest_atoms_from_the_guest_by_charge_Å": {"+1": [["Bi", 0.28, -2.02, -0.95], ["Te", 0.29, 1.44, 1.78], ["Bi", -1.84, 2.26, -0.36], ["Bi", 2.48, 2.22, -0.44], ["Te", -1.9, -0.44, -2.8], ["Te", -1.89, -3.01, 1.03], ["Te", 2.47, -0.48, -2.72], ["Te", 2.43, -3.0, 1.02], ["Te", 0.31, 3.35, -2.65], ["Te", -4.12, 0.81, 1.12], ["Te", -1.9, -0.43, 4.02], ["Bi", -4.09, -1.69, -0.67], ["Te", 2.55, -0.52, 3.9], ["Bi", 0.33, 0.89, -4.79], ["Te", 4.7, 0.79, 1.12], ["Bi", 4.69, -1.7, -0.67]], "-1": [["Bi", -2.08, -1.17, -0.64], ["Bi", 2.1, -1.18, -0.61], ["Bi", 0.01, 2.45, -0.6], ["Te", 2.37, 1.36, 1.1], ["Te", -0.02, -2.75, 1.08], ["Te", -2.38, 1.38, 1.07], ["Te", 0.0, 0.04, -3.01], ["Te", 0.04, 0.1, 3.84], ["Te", -2.15, -3.72, -2.8], ["Te", 4.36, -2.53, 0.96], ["Te", 0.01, 5.05, 0.97], ["Te", -4.39, -2.52, 0.95], ["Te", 2.2, -3.72, -2.81], ["Bi", 0.02, -5.1, -0.76], ["Te", -4.35, 0.05, -2.8], ["Te", 4.35, 0.05, -2.82]]}}}, "notes": {"on all the methods": ["Charges from +1 to −1 were calculated, in a supercell of 50 atoms whose images lie 11.6 Å apart. There, at one mean-value k-point, away from Γ, VASP relaxed 40 defect structures with PBEsol, and then, with r²SCAN+rVV10, the best at each charge that the defect held. A relaxation stops, often at its first step in the second functional, once it is predicted to gain under 4 meV more in the first or 8 meV in the second (16 after its first step), and that gain is counted. One that runs out of steps may have up to 50 meV left. The size correction (after Kumagai and Oba) uses a static permittivity of 23 to 103 by axis. Of the structures in PBEsol, 24 began from random places, at charges of +1 and −1, and one of these came to no usable end. Where PBEsol left other forms near the best there, the lowest few were relaxed in r²SCAN+rVV10 too. Last, three in PBEsol began from the best structure of a nearby charge. That stage found no clearly lower state that is counted. Since the first supercell's size can decide between close structures, one more of them, at a charge of +1, was relaxed in r²SCAN+rVV10 in a larger one too. No clearly lower state came of that.", "Only its likeliest places and some random ones were calculated, so a lower one may have been missed.", "A guest that takes a host atom's site, and leaves that atom between the others, can count as this defect too, but the search often misses such forms. The values aren't compared with those of the two as separate defects, which may cost less.", "Only the nearest neighbours are listed, so longer bonds may be left out.", "Every value leaves out spin–orbit coupling, which in r²SCAN+rVV10 narrows the host's gap by 0.60 eV (88%).", "The host was relaxed with its symmetry kept. On a coarser k-mesh that both codes took, VASP's gap with the supercell's PAW files differs from our DFT code's in HSE06 by −0.060 eV (−7.1%), and in DD-RSH-CAM by −0.023 eV (−3.4%). The conduction-band bottom is set by our DFT code's gap, so depths below it from VASP's cells would change by as much against VASP's own.", "DD-RSH-CAM's share of exact exchange comes from the electronic permittivity in r²SCAN, and wasn't made self-consistent. Fitted to the screening in the random-phase approximation on r²SCAN's bands, its inverse range is 1.16 Å⁻¹.", "Spin–orbit coupling closes the host's gap in r²SCAN, or nearly does, and may invert its bands, so that gap's change may understate how far the edges move.", "The search can still miss a lower structure. In 91 settled defects of a random sample, twelve further random starting structures at each charge that they held lowered the least energy at some Fermi level by over 0.1 eV in 11, in r²SCAN's first supercell. The median of those falls was 0.4 eV (17% of the gap), and the largest 1.9 eV. Counting unstable charges too, 27 of 424 states fell by over 0.1 eV. This record's values include no such further random structures.", "To scale any error here, 0.1 eV is 12% of this crystal's gap in HSE06. The tests and other runs of ours that the methods' notes cite mostly used earlier builds of the programs."], "on r²SCAN+rVV10": ["Aligned by the mean electrostatic potential, HSE06's valence-band top lies 0.18 eV below r²SCAN+rVV10's, and its conduction-band bottom level with r²SCAN+rVV10's, whose gap is 0.66 eV with the supercell's settings. Unless it is said below, a deep level stays put while those edges move, so its depth changes by that edge's shift.", "With r²SCAN+rVV10, VASP also relaxed the states that are stable or nearly so in a larger supercell, of 95 atoms whose images lie 15.2 Å apart, and corrected them likewise. That changed their energies by +0.29 eV at +1, +0.07 eV at 0 and −0.08 eV at −1. In that cell they and the perfect crystal were last relaxed with four k-points in place of one, which by itself changed their energies by up to 0.13 eV. The results include those changes, while the structures are the first cell's. Any other charge takes the change of the nearest one that was repeated. Counting from the valence-band top, the first cell alone gave (+1/−1) at 0.39 eV. A still larger cell might move (+1/−1) by up to as much again, either way.", "The level (+1/−1) takes more than one electron at once (negative U), and there the charge 0 lies 0.21 eV higher by a hydrogen-like estimate.", "At a charge of −1, it has 3 Bi at 2.47 to 2.53 Å and 3 Te at 2.95 Å. At a charge of +1, it has 1 Bi at 2.25 Å and 1 Te at 2.31 Å, and one Te atom has moved 1.0 Å away from it, and two Te have formed a bond of 2.83 Å.", "From its element at 0 K, whatever else that would form, it costs 3.34 eV less.", "F₂ is taken as no richer than at 1000 K and 1 bar, and all else is at 0 K.", "The chemical potentials rest on energies at 0 K in r²SCAN+rVV10, by our DFT code, of the elements, the host and any competing phases, each relaxed within its symmetry and searched for lower magnetic states in small cells. Those phases were picked from lists of known and predicted crystals by earlier calculations and learned potentials' estimates, so one may have been missed. Unmeasured cells that seem to be only the host with a little of the guest weren't counted."], "on HSE06": ["Our DFT code then relaxed the perfect cell and three of the defect's structures in HSE06, on the same lattice but without dispersion forces. The perfect cell's atoms moved by up to 0.03 Å, which gained 0.03 eV, and the defect's structures were given the same moves beforehand. The valence-band top and the gap of 0.86 eV are HSE06's by our DFT code for the crystal's own cell, whose atoms were relaxed likewise, but on a k-mesh and with its symmetry kept. That widened the gap by 0.02 eV.", "At each structure's end our DFT code searched for a lower electronic state, with the net spin free. The atoms were held in that search, so it can miss a state that is lower only once they have moved. For the states that count it found none more than 0.03 eV lower.", "With r²SCAN+rVV10, VASP also relaxed the states that are stable or nearly so in a larger supercell, of 95 atoms whose images lie 15.2 Å apart, and corrected them likewise. That changed their energies by +0.29 eV at +1, +0.07 eV at 0 and −0.08 eV at −1. In that cell they and the perfect crystal were last relaxed with four k-points in place of one, which by itself changed their energies by up to 0.13 eV. HSE06 wasn't run in that cell, and its energies at those charges are given the same changes. A still larger cell might move a level by up to as much again, either way. Any other charge takes the change of the nearest one that was repeated.", "As the Fermi level rises through the gap, the defect's charge goes from +1 to −1. (+1/−1) lies 0.32 eV above the valence-band top and 0.55 eV below the conduction-band bottom. It takes more than one electron at once (negative U), and there the charge 0 lies 0.32 eV higher by a hydrogen-like estimate.", "Counting from the valence-band top, the study from r²SCAN+rVV10's energies, in HSE06's gap of 0.84 eV on r²SCAN's structure, has (+1/−1) at 0.21 eV.", "At a charge of −1, it has 3 Bi at 2.47 to 2.53 Å and 3 Te at 2.94 Å. At a charge of +1, it has 1 Bi at 2.25 Å and 1 Te at 2.30 Å, and one Te atom has moved 1.0 Å away from it, and two Te have formed a bond of 2.80 Å.", "The defect's own relaxation in HSE06 gained 0.03 eV at +1, 0.02 eV at 0 and 0.00 eV at −1."], "on DD-RSH-CAM": ["Our DFT code then relaxed the perfect cell and three of the defect's structures in DD-RSH-CAM, on the same lattice but without dispersion forces. The perfect cell's atoms hardly moved. The valence-band top and the gap of 0.70 eV are DD-RSH-CAM's by our DFT code for the crystal's own cell, whose atoms were relaxed likewise, but on a k-mesh and with its symmetry kept. That hardly changed the gap. DD-RSH-CAM's share of exact exchange falls from 100% at short range to 4% at long range, which is the inverse of the crystal's electronic permittivity, and is half way between at 0.4 Å.", "At each structure's end our DFT code searched for a lower electronic state, with the net spin free. The atoms were held in that search, so it can miss a state that is lower only once they have moved. For the states that count it found none more than 0.03 eV lower.", "With r²SCAN+rVV10, VASP also relaxed the states that are stable or nearly so in a larger supercell, of 95 atoms whose images lie 15.2 Å apart, and corrected them likewise. That changed their energies by +0.29 eV at +1, +0.07 eV at 0 and −0.08 eV at −1. In that cell they and the perfect crystal were last relaxed with four k-points in place of one, which by itself changed their energies by up to 0.13 eV. DD-RSH-CAM wasn't run in that cell, and its energies at those charges are given the same changes. A still larger cell might move a level by up to as much again, either way. Any other charge takes the change of the nearest one that was repeated.", "As the Fermi level rises through the gap, the defect's charge goes from +1 to −1. (+1/−1) lies 0.18 eV above the valence-band top and 0.52 eV below the conduction-band bottom. It takes more than one electron at once (negative U), and there the charge 0 lies 0.17 eV higher by a hydrogen-like estimate.", "Counting from the valence-band top, the study from r²SCAN+rVV10's energies, in HSE06's gap of 0.8 eV, has (+1/−1) at 0.21 eV. That puts (+1/−1) 0.64 eV below HSE06's conduction-band bottom.", "At a charge of −1, it has 3 Bi at 2.47 to 2.53 Å and 3 Te at 2.95 Å. At a charge of +1, it has 1 Bi at 2.24 Å and 1 Te at 2.31 Å, and one Te atom has moved 1.0 Å away from it, and two Te have formed a bond of 2.80 Å.", "The defect's own relaxation in DD-RSH-CAM gained 0.02 eV at +1, 0.02 eV at 0 and 0.00 eV at −1."]}, "run_times": ["HSE06 single point, with a search for lower states, in our DFT code (50 atoms): 1,165 s on 8 vCPUs (Intel Xeon).", "HSE06 relaxation, with a search for lower states, in our DFT code, 4 runs (50 to 51 atoms): 920 to 1,772 s each on 8 vCPUs (Intel Xeon).", "HSE06 band edges of the host in our DFT code, 2 runs (5 atoms): 16 to 47 s each on 16 vCPUs (AMD EPYC, Intel Xeon).", "HSE06 relaxation of the host's own cell in our DFT code (5 atoms): 56 s on 8 vCPUs (Intel Xeon).", "DD-RSH-CAM single point, with a search for lower states, in our DFT code (50 atoms): 1,405 s on 8 vCPUs (Intel Xeon).", "DD-RSH-CAM relaxation, with a search for lower states, in our DFT code, 4 runs (50 to 51 atoms): 693 to 4,464 s each on 8 vCPUs (Intel Xeon).", "DD-RSH-CAM band edges of the host in our DFT code (5 atoms): 47 s on 16 vCPUs (Intel Xeon).", "DD-RSH-CAM relaxation of the host's own cell in our DFT code (5 atoms): 15 s on 8 vCPUs (AMD EPYC).", "HSE06 single point of a reference in our DFT code (2 atoms): 5 s on 8 vCPUs (AMD EPYC).", "r²SCAN+rVV10 single point, with a search for lower states, in our DFT code, 3 runs (50 to 51 atoms): 157 to 247 s each on 8 vCPUs (Intel Xeon).", "r²SCAN+rVV10 single point of a reference in our DFT code (2 atoms): 4 s on 8 vCPUs (AMD EPYC)."]}